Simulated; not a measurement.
{"material": "amorphous SiO₂/largely crystalline HfO₂ with an oxide layer of 75% La and 25% Rb", "family": "dipole layers between amorphous silica and largely crystalline hafnia", "design": {"dopant": "Rb", "codopant": "La", "share": 75}, "added_cations_1e14_per_cm2": {"La": 5.44, "Rb": 1.81}, "method": "Learned potentials made this structure. NEP89 quenched the two films, and PET-MAD relaxed them, and then, with every mass set to 25 u, melted the middle of the stack at 5000 K, held it at 3200 K for 4.5 ps, cooled it to 1400 K in 9 ps and then to 100 K, and relaxed it. r²SCAN at 500 eV (PAW, Γ point, dipole correction) then relaxed it for up to 12 steps, towards 0.12 eV/Å. Atoms tagged 0 stayed where the potentials put them, and those tagged 2 moved as one body. The undoped stacks' and crystalline oxides' values were calculated beforehand in the DFT code, with the same PAW files. A threshold shift is the vacuum step of a blank, which is the same stack with a layer of HfO₂, less this stack's.", "check_against_measurements": "This method missed its check: for six elements, differences between mean shifts were 0.32 V off, where 0.25 was allowed and predicting no change gives 0.44. That supports a large change's direction, and not its size. The other quantities are unchecked. No measured shift was compared for Rb.", "limits": "There is no silicon channel, gate metal or fixed charge, and the layer was put at the interface by hand. The potentials have no explicit long-range electrostatics. PET-MAD's energies favour large dipoles more than r²SCAN's do, so it probably exaggerates differences between layers. The slab's free faces can set its gap. The melt's height is fixed by an assumed volume for each oxide, which the added thickness mostly repeats.", "note": "This is one small glass. Its step scatters from glass to glass by 0.6 to 1.2 V, depending on the layer, so only the mean of many is a prediction. A state's shares are as the DFT code divides it among the atoms, and another division would give other shares.", "zero_of_the_shifts": "The blank only adds HfO₂ to HfO₂, which should shift nothing, yet its vacuum step lies 0.26 ± 0.05 V from that of the stack with no layer, for an unknown cause. So the zero of these shifts is unsure by about that much, and those from the blank were mostly more negative than the measured ones.", "threshold_shift_of_all_cells_V": {"mean": -1.153, "standard_error": 0.085, "cells": 126, "mean_from_the_stack_with_no_layer": -0.885}, "r2SCAN": {"vacuum_step_hafnia_less_silica_eV": 0.491, "slab_gap_eV": 3.312, "highest_filled_state_shares": {"O": 0.96, "Si": 0.0, "Hf": 0.04, "La": 0.0, "Rb": 0.0}, "lowest_empty_state_shares": {"O": 0.65, "Si": 0.25, "Hf": 0.01, "La": 0.07, "Rb": 0.02}, "threshold_shift_V": -1.467, "largest_force_left_eV_per_angstrom": 0.067, "dopants": {"La": {"effective_coordination_number": 5.0, "oxygen_bond_angstrom": 2.398, "share_of_its_oxygens_on_Si": 0.57, "share_of_its_oxygens_on_Hf": 0.48}, "Rb": {"effective_coordination_number": 5.64, "oxygen_bond_angstrom": 2.903, "share_of_its_oxygens_on_Si": 0.75, "share_of_its_oxygens_on_Hf": 0.25}}, "Si_O_Si_bridges": 41, "oxygens_on_one_Si": 14, "O_O_bonds": 0}, "structure_from_the_learned_potentials": {"cell_angstrom": [10.5, 10.5, 30.0], "elements": "O O O O O O Si O Si Si Si O O O O O Si Si Si O O O O O O Si Si Si O O O Si O O O O Si O O O O Si O O O O Si Si O O Si Si O O Si O O O O O Si Si Si Si O O O Si O O O Si O O Hf O O Hf O Hf O O O Hf O Hf O O O O Hf O Hf Hf Hf Hf O O O O O O Hf O O O Hf O Hf O O O O Hf O O Hf Hf O O O Hf O O Hf O Hf O O O Hf Hf O O O Hf Hf O O O O Hf O O O O O La Rb Rb La La La O O La La O O O O O", "tags": "101110011011010001010010011000100001011110010000100011110011111001010101211122122221221112212111211211222111121122221212211221122111221221112221111111111111111111", "positions_angstrom": [[7.996, 2.669, 9.942], [5.072, 6.774, 6.664], [5.062, 6.631, 10.347], [7.703, 4.422, 11.68], [10.112, 4.142, 15.25], [7.881, 7.636, 6.327], [1.552, 8.604, 6.67], [5.38, 9.394, 9.947], [4.491, 5.164, 9.827], [4.148, 9.952, 6.502], [6.558, 9.853, 10.949], [1.15, 6.836, 9.781], [2.979, 3.093, 6.571], [5.827, 2.55, 11.377], [3.766, 5.393, 8.394], [9.77, 1.144, 8.759], [4.413, 2.364, 6.803], [2.83, 8.047, 12.337], [8.202, 1.289, 9.163], [3.534, 4.454, 10.867], [1.189, 4.68, 8.153], [5.832, 3.13, 6.495], [8.914, 6.497, 15.448], [2.469, 7.542, 7.534], [9.342, 5.638, 5.606], [1.406, 8.27, 10.468], [4.779, 1.42, 11.796], [9.357, 4.074, 6.053], [6.7, 7.83, 8.519], [0.802, 9.751, 7.533], [3.021, 8.445, 10.726], [0.252, 5.694, 9.014], [4.373, 0.968, 5.955], [9.897, 6.681, 8.014], [2.63, 5.498, 6.071], [7.019, 8.282, 11.23], [3.447, 0.871, 8.956], [5.313, 7.444, 14.915], [0.661, 9.652, 10.008], [5.938, 4.397, 9.594], [9.269, 5.717, 13.046], [7.42, 2.819, 6.775], [1.883, 1.278, 8.773], [3.108, 3.848, 14.611], [0.444, 3.66, 5.965], [4.423, 2.023, 8.391], [1.805, 4.212, 6.696], [0.62, 0.262, 8.772], [1.146, 8.05, 12.082], [3.784, 10.035, 8.095], [9.432, 7.019, 6.474], [6.34, 7.835, 6.941], [3.312, 9.07, 13.443], [9.814, 5.151, 10.231], [5.963, 7.861, 9.946], [10.444, 6.493, 18.727], [8.34, 2.939, 5.367], [7.462, 1.465, 7.708], [3.266, 6.582, 12.85], [3.766, 0.974, 10.608], [4.465, 2.977, 14.463], [9.358, 4.664, 11.74], [1.421, 6.65, 18.028], [3.541, 6.37, 7.119], [8.438, 3.956, 7.451], [7.744, 0.127, 10.186], [2.795, 9.296, 5.797], [6.829, 3.542, 10.614], [5.598, 9.187, 6.377], [5.847, 0.16, 12.162], [0.24, 7.899, 5.93], [10.018, 5.626, 14.614], [7.763, 3.106, 22.615], [6.647, 5.101, 16.441], [3.809, 3.17, 20.087], [1.24, 8.81, 20.467], [7.763, 10.107, 22.616], [3.924, 1.352, 23.112], [0.997, 6.201, 14.326], [1.259, 6.601, 24.207], [7.807, 1.354, 24.572], [10.291, 6.603, 22.814], [10.29, 3.103, 22.816], [8.31, 1.948, 18.918], [2.554, 4.852, 24.584], [1.26, 3.101, 24.208], [7.773, 0.01, 19.451], [2.113, 1.385, 16.56], [8.268, 1.566, 16.98], [7.806, 4.854, 24.57], [6.514, 3.101, 24.202], [3.904, 8.28, 20.971], [9.177, 4.852, 23.1], [1.241, 10.052, 16.931], [5.628, 3.709, 17.447], [6.417, 9.264, 18.759], [0.113, 1.352, 24.628], [10.347, 4.895, 21.006], [9.27, 1.553, 20.846], [5.367, 1.351, 24.633], [10.014, 3.004, 18.793], [10.174, 10.295, 18.299], [1.26, 10.101, 24.208], [0.112, 4.853, 24.63], [2.513, 6.605, 22.626], [2.392, 10.465, 18.573], [0.412, 2.916, 20.628], [4.537, 2.25, 18.471], [0.478, 6.862, 20.75], [10.289, 10.101, 22.817], [7.559, 10.082, 14.718], [5.712, 3.872, 13.988], [5.038, 10.102, 22.82], [6.513, 6.601, 24.201], [2.554, 1.355, 24.585], [5.366, 8.351, 24.633], [4.022, 0.54, 17.463], [9.177, 1.352, 23.1], [7.891, 8.466, 17.46], [2.512, 3.106, 22.625], [7.764, 6.606, 22.615], [4.333, 6.57, 19.975], [5.938, 10.229, 17.023], [2.554, 8.354, 24.582], [3.926, 8.351, 23.111], [9.416, 8.168, 20.909], [10.108, 10.096, 20.292], [5.366, 4.852, 24.633], [7.806, 8.353, 24.57], [1.146, 0.933, 20.686], [2.903, 10.095, 20.473], [8.451, 10.159, 16.451], [0.112, 8.35, 24.63], [5.038, 3.102, 22.82], [10.244, 10.084, 15.607], [6.514, 10.1, 24.202], [9.177, 8.352, 23.1], [2.339, 6.628, 19.4], [3.834, 1.398, 21.0], [6.047, 7.274, 19.157], [5.038, 6.601, 22.819], [3.924, 4.851, 23.112], [2.512, 10.108, 22.626], [4.183, 4.911, 21.041], [1.943, 5.519, 17.02], [3.338, 9.578, 16.156], [7.05, 3.462, 18.787], [6.737, 5.883, 14.236], [8.381, 2.272, 14.057], [9.449, 8.78, 13.249], [2.987, 7.131, 15.301], [2.082, 4.565, 12.635], [5.288, 9.748, 14.654], [1.473, 7.999, 17.144], [10.404, 3.564, 12.199], [8.146, 6.274, 17.792], [1.09, 3.341, 16.943], [2.01, 3.395, 19.469], [4.164, 1.796, 13.258], [4.516, 4.881, 18.542], [4.883, 2.255, 15.89], [4.655, 10.034, 19.202]]}, "structure_after_r2SCAN": {"cell_angstrom": [10.5, 10.5, 30.0], "elements": "O O O O O O Si O Si Si Si O O O O O Si Si Si O O O O O O Si Si Si O O O Si O O O O Si O O O O Si O O O O Si Si O O Si Si O O Si O O O O O Si Si Si Si O O O Si O O O Si O O Hf O O Hf O Hf O O O Hf O Hf O O O O Hf O Hf Hf Hf Hf O O O O O O Hf O O O Hf O Hf O O O O Hf O O Hf Hf O O O Hf O O Hf O Hf O O O Hf Hf O O O Hf Hf O O O O Hf O O O O O La Rb Rb La La La O O La La O O O O O", "tags": "101110011011010001010010011000100001011110010000100011110011111001010101211122122221221112212111211211222111121122221212211221122111221221112221111111111111111111", "positions_angstrom": [[7.999, 2.674, 9.921], [5.072, 6.774, 6.664], [5.074, 6.615, 10.339], [7.695, 4.428, 11.647], [10.176, 4.155, 15.144], [7.881, 7.636, 6.327], [1.552, 8.604, 6.67], [5.379, 9.38, 9.939], [4.497, 5.148, 9.826], [4.148, 9.952, 6.502], [6.558, 9.846, 10.938], [1.137, 6.84, 9.77], [2.979, 3.093, 6.571], [5.823, 2.532, 11.32], [3.766, 5.393, 8.394], [9.77, 1.144, 8.759], [4.413, 2.364, 6.803], [2.852, 8.073, 12.288], [8.202, 1.289, 9.163], [3.539, 4.424, 10.846], [1.189, 4.68, 8.153], [5.832, 3.13, 6.495], [8.911, 6.491, 15.393], [2.469, 7.542, 7.534], [9.342, 5.638, 5.606], [1.401, 8.276, 10.456], [4.777, 1.415, 11.774], [9.357, 4.074, 6.053], [6.7, 7.83, 8.519], [0.802, 9.751, 7.533], [3.018, 8.438, 10.658], [0.252, 5.694, 9.014], [4.373, 0.968, 5.955], [9.897, 6.681, 8.014], [2.63, 5.498, 6.071], [7.029, 8.279, 11.22], [3.447, 0.871, 8.956], [5.32, 7.498, 14.821], [0.647, 9.651, 9.991], [5.943, 4.39, 9.555], [9.289, 5.724, 12.985], [7.42, 2.819, 6.775], [1.883, 1.278, 8.773], [3.07, 3.826, 14.578], [0.444, 3.66, 5.965], [4.423, 2.023, 8.391], [1.805, 4.212, 6.696], [0.62, 0.262, 8.772], [1.163, 8.088, 12.061], [3.784, 10.035, 8.095], [9.432, 7.019, 6.474], [6.34, 7.835, 6.941], [3.357, 9.122, 13.348], [9.78, 5.159, 10.189], [5.969, 7.851, 9.953], [10.415, 6.546, 18.621], [8.34, 2.939, 5.367], [7.462, 1.465, 7.708], [3.266, 6.602, 12.786], [3.769, 0.946, 10.589], [4.452, 2.997, 14.4], [9.35, 4.661, 11.706], [1.395, 6.708, 17.943], [3.541, 6.37, 7.119], [8.438, 3.956, 7.451], [7.738, 0.112, 10.154], [2.795, 9.296, 5.797], [6.824, 3.542, 10.596], [5.598, 9.187, 6.377], [5.861, 0.17, 12.135], [0.24, 7.899, 5.93], [10.03, 5.652, 14.566], [7.662, 3.19, 22.503], [6.6, 5.159, 16.35], [3.798, 3.238, 19.99], [1.184, 8.882, 20.364], [7.661, 10.191, 22.504], [3.823, 1.436, 23.0], [0.986, 6.275, 14.262], [1.158, 6.685, 24.095], [7.705, 1.438, 24.46], [10.19, 6.687, 22.702], [10.189, 3.187, 22.704], [8.302, 2.047, 18.807], [2.452, 4.936, 24.472], [1.158, 3.185, 24.096], [7.797, 0.084, 19.299], [2.136, 1.42, 16.483], [8.258, 1.622, 16.882], [7.705, 4.938, 24.458], [6.412, 3.185, 24.09], [3.837, 8.345, 20.873], [9.075, 4.936, 22.988], [1.249, 10.098, 16.828], [5.6, 3.762, 17.363], [6.406, 9.316, 18.71], [0.012, 1.436, 24.516], [10.31, 4.97, 20.903], [9.222, 1.642, 20.734], [5.266, 1.435, 24.521], [10.005, 3.076, 18.683], [10.169, 10.338, 18.171], [1.158, 10.185, 24.096], [0.011, 4.937, 24.518], [2.412, 6.689, 22.514], [2.379, 10.479, 18.48], [0.384, 2.99, 20.54], [4.539, 2.301, 18.38], [0.439, 6.946, 20.668], [10.188, 10.185, 22.705], [7.586, 10.083, 14.702], [5.649, 3.923, 13.863], [4.936, 10.186, 22.708], [6.412, 6.684, 24.089], [2.453, 1.439, 24.473], [5.265, 8.434, 24.521], [4.024, 0.571, 17.418], [9.075, 1.436, 22.988], [7.889, 8.492, 17.431], [2.41, 3.19, 22.513], [7.663, 6.689, 22.503], [4.29, 6.641, 19.906], [5.926, 10.252, 16.975], [2.453, 8.438, 24.47], [3.824, 8.435, 22.999], [9.354, 8.245, 20.795], [10.062, 10.168, 20.186], [5.265, 4.935, 24.521], [7.704, 8.437, 24.458], [1.096, 1.004, 20.557], [2.859, 10.164, 20.382], [8.489, 10.189, 16.444], [0.011, 8.434, 24.518], [4.936, 3.185, 22.708], [10.245, 10.121, 15.512], [6.412, 10.184, 24.09], [9.076, 8.435, 22.988], [2.308, 6.704, 19.309], [3.77, 1.476, 20.897], [6.009, 7.331, 19.082], [4.937, 6.685, 22.707], [3.823, 4.935, 23.0], [2.41, 10.192, 22.514], [4.097, 4.985, 20.944], [1.948, 5.591, 16.929], [3.353, 9.604, 16.083], [7.062, 3.583, 18.667], [6.732, 5.914, 14.181], [8.418, 2.276, 14.054], [9.454, 8.746, 13.27], [2.994, 7.212, 15.263], [2.058, 4.584, 12.642], [5.319, 9.804, 14.621], [1.465, 8.054, 17.054], [10.392, 3.545, 12.115], [8.08, 6.299, 17.786], [1.143, 3.39, 16.882], [1.998, 3.448, 19.384], [4.15, 1.8, 13.212], [4.507, 4.942, 18.456], [4.916, 2.279, 15.798], [4.657, 10.112, 19.16]]}, "run_times": ["melt and quench of 2 cells with the learned potential PET-MAD, 64 runs (162 atoms): 1,971 to 5,144 s each on 4 vCPUs (AMD EPYC, Intel Xeon).", "r²SCAN relaxation, 126 runs (162 atoms): 99 to 1,410 s each on 16 vCPUs (AMD EPYC, Intel Xeon).", "HSE06 single point, 4 runs (162 atoms): 381 to 1,614 s each on 16 vCPUs (AMD EPYC, Intel Xeon)."]}